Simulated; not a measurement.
{"series": "3 layers of InSe, stacked as AbbA BccB CaaC", "what_changes": "the density of added electrons", "about": "These values are gathered from the members' own records, and the series may have further members that aren't given here. A pair of members is compared in the methods that have both. The methods disagree on it if two put it in opposite orders, each by more than any stated margin, and it's otherwise too close to tell if one is within that margin. Signs are counted likewise. A percentage is null where the mean size is within the margin. Agreement between methods doesn't show that they're right.", "quantities": [{"quantity": "the potential's step in the stack, in mV", "methods_and_checks": ["Plane-wave PAW DFT in VASP, for free-standing layers with static nuclei, each in its method's own structure. Each layer's type of structure is assumed, and it may never have been made in that form. A stacking's letters are its planes' sites from the bottom, with capitals for the anions and a space between layers. A step is the electrostatic potential in the vacuum above less that below. With carriers, r²SCAN+rVV10's steps are 38% off those measured in bilayers over one gate, and mostly too high. The atoms are held."], "members": [{"member": "−3×10¹³ electrons/cm²", "r²SCAN+rVV10": -5.0, "rev-vdW-DF2": -15.1, "rev-vdW-DF2 with spin–orbit coupling": -14.9, "LDA": -23.0}, {"member": "−1×10¹³ electrons/cm²", "r²SCAN+rVV10": -2.9, "rev-vdW-DF2": -15.5, "rev-vdW-DF2 with spin–orbit coupling": -15.7, "LDA": -24.7}, {"member": "−0.3×10¹³ electrons/cm²", "r²SCAN+rVV10": -1.9, "rev-vdW-DF2": -15.8, "rev-vdW-DF2 with spin–orbit coupling": -16.1, "LDA": -25.5}, {"member": "0×10¹³ electrons/cm²", "r²SCAN+rVV10": -1.4, "rev-vdW-DF2": -15.9, "rev-vdW-DF2 with spin–orbit coupling": -16.3, "LDA": -25.8}, {"member": "+0.3×10¹³ electrons/cm²", "r²SCAN+rVV10": -3.7, "rev-vdW-DF2": -18.2, "rev-vdW-DF2 with spin–orbit coupling": -18.6, "LDA": -28.2}, {"member": "+1×10¹³ electrons/cm²", "r²SCAN+rVV10": -7.9, "rev-vdW-DF2": -22.5, "rev-vdW-DF2 with spin–orbit coupling": -22.6, "LDA": -32.3}, {"member": "+3×10¹³ electrons/cm²", "r²SCAN+rVV10": -14.4, "rev-vdW-DF2": -29.2, "rev-vdW-DF2 with spin–orbit coupling": -29.1, "LDA": -38.5}], "agreement": {"margin": 0.5, "all methods": {"on_each_member's_sign": {"agree": 7, "disagree": 0}, "on_each_pair's_order": {"agree": 14, "disagree": 6, "too_close_to_tell": 1}}, "rev-vdW-DF2 against r²SCAN+rVV10": {"on_each_member's_sign": {"agree": 7, "disagree": 0}, "on_each_pair's_order": {"agree": 14, "disagree": 3, "too_close_to_tell": 4}, "mean_difference": -13.6, "mean_absolute_difference_as_percent_of_the_mean_size": 255.4, "mean_absolute_difference_in_changes_between_members_as_percent_of_their_mean_size": 35.2}, "rev-vdW-DF2 with spin–orbit coupling against r²SCAN+rVV10": {"on_each_member's_sign": {"agree": 7, "disagree": 0}, "on_each_pair's_order": {"agree": 14, "disagree": 5, "too_close_to_tell": 2}, "mean_difference": -13.7, "mean_absolute_difference_as_percent_of_the_mean_size": 258.3, "mean_absolute_difference_in_changes_between_members_as_percent_of_their_mean_size": 37.1}, "LDA against r²SCAN+rVV10": {"on_each_member's_sign": {"agree": 7, "disagree": 0}, "on_each_pair's_order": {"agree": 14, "disagree": 6, "too_close_to_tell": 1}, "mean_difference": -23.0, "mean_absolute_difference_as_percent_of_the_mean_size": 432.3, "mean_absolute_difference_in_changes_between_members_as_percent_of_their_mean_size": 48.0}}}]}